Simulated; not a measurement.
{"formula": "Nb3Ir", "space_group": "Pm-3n", "property": "plasma frequency and Fermi velocity", "method": {"name": "r²SCAN", "program": "The DFT code and BoltzTraP2 26.3.1", "known_error": "In our tests on 28 metals, its plasma frequencies missed the measured ones by 13% in the median and were mostly too high, most of all in the magnets Fe and FeSn, at 1.7 and 2.6 times the measured."}, "notes": ["BoltzTraP2 interpolated the bands from 385 irreducible k-points. The sums over the Fermi surface are at 300 K, without spin–orbit coupling. The plasma frequency is Drude's, unscreened. All electrons are taken to have one mean free path λ, which isn't calculated. Correlations that make electrons heavier are left out."], "values": {"plasma_frequency_eV": 4.15, "rms_fermi_velocity_1e5_m_per_s": 4.55, "resistivity_times_mean_free_path_1e-16_ohm_m2": 13.9}, "structure": {"cell": {"a": 5.149}, "sites": [["Nb", "6c", 0.25, 0, 0.5], ["Ir", "2a", 0, 0, 0]], "relaxed_in": "r²SCAN", "starting_structure": "a measured one from the Crystallography Open Database"}, "ground_state": {"method": "r²SCAN", "program": "dft", "energy_above_hull_meV_per_atom": 0, "magnetic_order": "none"}, "run_times": {"this_property": ["r²SCAN single point with band energies, 3 runs (8 atoms, 500 k-points): from 8 s (bands at 35 k-points) to 13 s (bands at 168 k-points) on 4 vCPUs (AMD EPYC), summing to 30 s.", "r²SCAN single point with band energies, 4 runs (8 atoms, 500 k-points): from 10 s (bands at 385 k-points) to 16 s (bands at 320 k-points) on 16 vCPUs, summing to 54 s.", "BoltzTraP2, band interpolation and Boltzmann transport, 4 runs (8 atoms): from 6 s (8 bands, 35 irreducible k-points) to 10 s (8 bands, 385 irreducible k-points) on 4 vCPUs (AMD EPYC), summing to 33 s.", "Together these used 19 vCPU-minutes."]}}